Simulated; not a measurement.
{"formula": "MgTe", "space_group": "F-43m", "property": "point defect", "of": {"defect": "Li on Mg's site"}, "method": {"name": "DD-RSH-CAM supercell at one k-point, with the atoms held where r²SCAN+rVV10 left them after a search in PBEsol, and corrected for its size", "program": "VASP 6.6.1, with our DFT code for the band gap and the permittivities, and pydefect 0.10.1 for the correction", "known_error": "Four deep acceptors' levels were 0.4 to 1.2 eV deeper than measured."}, "notes": ["Charges from +1 to −1 were calculated, in a supercell of 54 atoms whose images lie 13.7 Å apart. There, at one mean-value k-point, away from Γ, VASP relaxed eight defect structures with PBEsol, and then, with r²SCAN+rVV10, the best at each charge that the defect held. A relaxation stops, often at its first step in the second functional, once it is predicted to gain under 4 meV more in the first or 8 meV in the second, and that gain is counted. One that runs out of steps may have up to 50 meV left. The size correction (after Kumagai and Oba) uses a static permittivity of 7.2.", "VASP then ran DD-RSH-CAM on four of the defect's structures and on the perfect cell, with the atoms held. Those are the states that were stable in r²SCAN or might become so, and the hybrid hasn't tested any other charge. The valence-band top is the perfect cell's highest level, moved by r²SCAN's step from its k-point to the true top, and the gap of 4.0 eV is DD-RSH-CAM's by our DFT code. These values leave out spin–orbit coupling, which narrows the ground state's gap by 0.26 eV. DD-RSH-CAM's share of exact exchange falls from 100% at short range to 20% at long range, which is the inverse of the crystal's electronic permittivity, and is half way between at 0.4 Å.", "This Li has no valence electron left to give once the defect's charge is −1, so at +1 the further holes are on the host's atoms, some of which may have formed a new bond. Only the nearest neighbours are listed, so longer bonds may be left out.", "The remaining notes are on the crystal's structure and ground state.", "The gap in r²SCAN+rVV10 is typically 20 to 30% too narrow, by our tests.", "With spin–orbit coupling a gap in r²SCAN+rVV10 is usually too narrow, so it needn't be nearer the real one than the gap without."], "caution": "Some of these results are doubtful; see the notes after them.", "structure": {"cell": {"a": 6.441}, "sites": [["Mg", "4a", 0, 0, 0], ["Te", "4c", 0.25, 0.25, 0.25]], "relaxed_in": "r²SCAN+rVV10", "starting_structure": "a calculated one from the Open Quantum Materials Database"}, "values": {"host_band_gap_eV": 4.04, "stable_charges": [1, 0, -1], "further_charges_may_be_stable": true, "transition_levels": [{"charges": "+1/0", "above_valence_band_eV": 0.73, "below_conduction_band_eV": 3.3}, {"charges": "0/-1", "above_valence_band_eV": 0.84, "below_conduction_band_eV": 3.2}]}, "ground_state": {"method": "r²SCAN+rVV10", "program": "our DFT code", "energy_above_hull_meV_per_atom": 0, "magnetic_order": "none"}, "notes_on_the_results": {"notes": ["As the Fermi level rises through the gap, the defect's charge goes from +1 to 0, then −1. (+1/0) lies 0.73 eV above the valence-band top and 3.30 eV below the conduction-band bottom. (0/−1) lies 0.84 eV above the valence-band top and 3.20 eV below the conduction-band bottom.", "Counting from the valence-band top, the study from r²SCAN+rVV10's energies, in HSE06's gap of 3.3 eV, has (0/−1) at 0.90 eV. That puts (0/−1) 2.43 eV below HSE06's conduction-band bottom. That study's energy at a charge of 0 isn't plain r²SCAN's, whose self-interaction tends to spread a carrier. The trapped hole's energy is taken from its orbital, as calculated in the same structure without that carrier.", "At a charge of −1, it has 4 Te at 2.73 Å, where Mg had 4 Te at 2.79 Å. At a charge of 0, with one unpaired electron and 66% of the atoms' spin on one Te, it has 3 Te at 2.69 Å, where Mg had 4 Te at 2.79 Å (of which 1 Te is now 3.37 Å away), and lies 0.3 Å off the site. At a charge of +1, it has 4 Te at 2.63 to 3.10 Å, where Mg had 4 Te at 2.79 Å, and lies 0.8 Å off the site, and one Te atom has moved 1.2 Å towards the defect's site.", "With self-interaction taken out, the study in r²SCAN traps a hole 0.90 eV from the valence-band top, at a charge of 0. Methods can differ by half an eV or more on such a carrier, even on one structure.", "No starting structure put a second hole into the first one's distortion, so a state with two may lie lower than any here, which would deepen its level or add one.", "The charge 0 is stable by only 0.05 eV, which is within this method's error, so it may not be stable at all."]}, "run_times": {"this_property": ["Our DFT code, r²SCAN DFPT permittivity and Born charges with their ground state (2 atoms, 5×5×5 k-mesh, further k-points of its own for the field's response): 4 s on 4 vCPUs (Intel Xeon 6975P-C).", "Our DFT code, RPA@r²SCAN dielectric matrix at one q-point with its ground state (2 atoms, 2×2×2 k-mesh, 600 empty bands, 150 eV screening cutoff): 4 s on 4 vCPUs (AMD EPYC).", "Our DFT code, DD-RSH-CAM single point (2 atoms, 4×4×4 k-mesh): 5 s on 16 vCPUs (AMD EPYC).", "Our DFT code, r²SCAN single point, 2 runs (2 atoms): 3 s (5×5×5 k-mesh) and 4 s (8×8×8 k-mesh) on 4 vCPUs (Intel Xeon).", "Our DFT code, r²SCAN single point with band energies, 3 runs (2 atoms): from 3 s (5×5×5 k-mesh, bands at 11 k-points) to 6 s (7×7×7 k-mesh, bands at 4 k-points) on 4 vCPUs, summing to 13 s.", "Our DFT code, HSE06 single point (2 atoms, 4×4×4 k-mesh): 6 s on 16 vCPUs (AMD EPYC).", "Our DFT code, r²SCAN DFPT Γ-point phonons, permittivity and Born charges with their ground state (2 atoms, 5×5×5 k-mesh, further k-points of its own for the field's response): 11 s on 4 vCPUs (AMD EPYC).", "pydefect, finite-size charge corrections, 17 runs: 2 to 3 s each on 4 vCPUs, summing to 38 s.", "Its runs, timed or not, include those on the perfect crystal, and the semilocal search for the defect's structures."]}}